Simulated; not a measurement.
{"material": "amorphous Hf₀.₇Mg₀.₃O₁.₂₄N₀.₃₁ on SiGe", "family": "amorphous insulators on silicon, germanium and other cubic channels", "design": {"channel": "SiGe", "host": "Hf", "guest": "Mg", "share": 0.3, "nitrogen": 0.2}, "what": "one cell of amorphous Hf₀.₇Mg₀.₃O₁.₂₄N₀.₃₁", "formula": "Hf30Mg13N14O52", "method": "Quenched from the melt with the learned potential PET-MAD, which also gave the vibrations, and relaxed with its cell in r²SCAN (our DFT code). The gap with vibrations is from one snapshot, so its difference from the gap at rest is noisy. A gap is at Γ. It passes over one filled level for every 20 anions, and up to as many empty ones that are spread over fewer than ten atoms. The optical permittivity is from r²SCAN in VASP.", "check_against_measurements": {"summary": "This method failed its check, against internal photoemission from one group on 12 channels and photoemission from seven groups on silicon. Between channels, a change in the insulator's conduction edge over the channel's valence edge was 0.68 eV off (root mean square), where 0.5 was allowed and predicting no change gives 0.70. A change of insulator was 0.69 eV off for electrons, against 0.64, and 0.87 for holes, against 0.92. Without silica, both were about twice as far off as predicting no change. Against internal photoemission, the conduction edges of insulators other than silica lay 0.5 eV too low on silicon, on average, and 0.5 eV too high on germanium. Barriers for holes were 0.7 eV too high on average, and Al₂O₃'s and HfO₂'s on silicon 0.9 to 2.3 eV too high. Nine of the alloy channels weren't compared, SiGe among them. The channel's gap, which the barrier for electrons subtracts, is unchecked, as are the density, the permittivity and the bonds.", "properties": {}}, "caveats": ["By our own rule, a cell is partly crystallised if its cations' strongest Bragg peak is over half a perfect crystal's. Glassy ones have 0.15 to 0.4 of it, and some lie between.", "The hybrid's gaps of these glasses can miss those of real films by about 2 eV either way. Silica's is 9.9 eV against a measured 8.9 (Afanas'ev and Stesmans, 2000)."], "quench_ps": 13.8, "partly_crystallised": false, "density_g_cm3": 8.124, "optical_permittivity_zz": 4.337, "gap_ev": {"r2scan": 3.541, "hse06": 4.415, "dielectric_dependent_pbe0": 4.997, "dielectric_dependent_pbe0_with_vibrations": 4.84}, "cations": {"Hf": {"anions_around": 6.167, "median_bond_angstrom": 2.113}, "Mg": {"anions_around": 5.0, "median_bond_angstrom": 2.093}}, "largest_force_left_ev_angstrom": 0.043, "structure_from_learned_potential": {"lattice_angstrom": [[11.116, 0.0, 0.0], [0.0, 11.116, 0.0], [0.0, 0.0, 11.116]], "sites_fractional": [["Mg", 0.5529, 0.1066, 0.8693], ["Hf", 0.6267, 0.4872, 0.4736], ["Hf", 0.7981, 0.057, 0.3638], ["O", 0.1421, 0.6259, 0.0018], ["Hf", 0.1873, 0.6812, 0.6061], ["O", 0.295, 0.5585, 0.5402], ["Hf", 0.2889, 0.9292, 0.0365], ["O", 0.3863, 0.9709, 0.2045], ["O", 0.1294, 0.9188, 0.1632], ["N", 0.9339, 0.1919, 0.5012], ["O", 0.2219, 0.0975, 0.0807], ["Hf", 0.1465, 0.4934, 0.8802], ["O", 0.7714, 0.5015, 0.7364], ["N", 0.5685, 0.6371, 0.358], ["O", 0.6799, 0.9184, 0.2991], ["O", 0.1232, 0.1925, 0.2742], ["Mg", 0.3864, 0.9775, 0.4375], ["O", 0.1485, 0.8613, 0.9224], ["Hf", 0.443, 0.701, 0.5281], ["Hf", 0.0248, 0.2896, 0.6368], ["Hf", 0.264, 0.2193, 0.9596], ["Hf", 0.939, 0.8629, 0.6168], ["N", 0.3596, 0.7835, 0.3857], ["O", 0.8492, 0.0477, 0.1453], ["O", 0.5218, 0.7828, 0.1232], ["N", 0.541, 0.5628, 0.6211], ["O", 0.5942, 0.4093, 0.8533], ["Hf", 0.8704, 0.3434, 0.4166], ["Hf", 0.752, 0.2399, 0.1068], ["O", 0.7739, 0.6342, 0.5265], ["N", 0.699, 0.8953, 0.0317], ["Mg", 0.6683, 0.5248, 0.2122], ["N", 0.3316, 0.4972, 0.8749], ["O", 0.8593, 0.7341, 0.7268], ["Mg", 0.607, 0.9897, 0.6261], ["O", 0.6089, 0.1417, 0.1746], ["Mg", 0.2927, 0.1151, 0.2576], ["O", 0.6179, 0.1745, 0.7102], ["Hf", 0.9804, 0.2706, 0.9266], ["O", 0.9338, 0.9217, 0.8111], ["Hf", 0.5614, 0.9728, 0.1588], ["Hf", 0.4305, 0.6939, 0.2435], ["O", 0.3254, 0.7873, 0.6458], ["O", 0.7897, 0.2271, 0.2959], ["O", 0.7611, 0.475, 0.3512], ["N", 0.1038, 0.6382, 0.7577], ["Hf", 0.8354, 0.9916, 0.967], ["Hf", 0.9605, 0.6158, 0.3822], ["O", 0.814, 0.3539, 0.9395], ["O", 0.569, 0.9343, 0.79], ["O", 0.2821, 0.0446, 0.8384], ["O", 0.6353, 0.6704, 0.8625], ["Hf", 0.3267, 0.6496, 0.9858], ["Mg", 0.4507, 0.4488, 0.7343], ["O", 0.9146, 0.5927, 0.9048], ["O", 0.9856, 0.4433, 0.2976], ["O", 0.4305, 0.5551, 0.1012], ["O", 0.2229, 0.0001, 0.3866], ["O", 0.1406, 0.2182, 0.8045], ["N", 0.1839, 0.23, 0.5578], ["O", 0.7376, 0.6148, 0.086], ["Mg", 0.3004, 0.3887, 0.47], ["Hf", 0.6743, 0.6729, 0.6811], ["O", 0.4097, 0.3193, 0.6178], ["O", 0.8172, 0.9092, 0.4999], ["Hf", 0.7292, 0.307, 0.7471], ["Hf", 0.0317, 0.0716, 0.164], ["Hf", 0.9382, 0.5639, 0.683], ["N", 0.5931, 0.8054, 0.5703], ["O", 0.0876, 0.6925, 0.29], ["O", 0.7261, 0.136, 0.9456], ["O", 0.9439, 0.2608, 0.1112], ["O", 0.25, 0.4092, 0.3015], ["O", 0.0138, 0.4138, 0.7826], ["Hf", 0.4778, 0.3984, 0.001], ["Mg", 0.1995, 0.8409, 0.3116], ["Hf", 0.1162, 0.3608, 0.2066], ["Mg", 0.0878, 0.7496, 0.1249], ["O", 0.383, 0.7985, 0.9052], ["N", 0.9712, 0.4481, 0.5427], ["O", 0.7082, 0.3389, 0.5575], ["Mg", 0.5032, 0.2735, 0.2421], ["N", 0.4205, 0.0609, 0.6044], ["N", 0.6239, 0.3781, 0.1108], ["O", 0.9358, 0.8111, 0.0411], ["O", 0.516, 0.3652, 0.4014], ["O", 0.4313, 0.1537, 0.3678], ["Hf", 0.5305, 0.208, 0.5155], ["Hf", 0.0003, 0.7563, 0.8816], ["Hf", 0.7002, 0.7739, 0.4157], ["Mg", 0.3814, 0.9196, 0.748], ["N", 0.1356, 0.3539, 0.0099], ["O", 0.3795, 0.2811, 0.0986], ["O", 0.0049, 0.0894, 0.967], ["O", 0.0747, 0.9835, 0.6197], ["N", 0.0201, 0.7172, 0.5336], ["O", 0.8355, 0.7177, 0.3017], ["Hf", 0.5689, 0.8252, 0.9328], ["Hf", 0.3101, 0.1807, 0.6873], ["O", 0.9751, 0.0138, 0.3353], ["O", 0.4709, 0.9955, 0.9948], ["Hf", 0.7492, 0.5277, 0.9344], ["Mg", 0.0993, 0.0148, 0.8212], ["Hf", 0.0913, 0.0914, 0.4672], ["Mg", 0.7922, 0.7717, 0.1354], ["O", 0.4146, 0.2458, 0.8623], ["O", 0.282, 0.7571, 0.1313], ["O", 0.6604, 0.0881, 0.482], ["O", 0.8907, 0.2228, 0.7565]]}, "structure_after_r2scan": {"lattice_angstrom": [[11.26, 0.291, -0.1], [0.291, 11.148, 0.437], [-0.1, 0.437, 10.934]], "sites_fractional": [["Mg", 0.5575, 0.0906, 0.8583], ["Hf", 0.6101, 0.4802, 0.464], ["Hf", 0.7925, 0.0584, 0.3608], ["O", 0.1502, 0.6318, 0.0066], ["Hf", 0.1933, 0.682, 0.5972], ["O", 0.2793, 0.528, 0.5827], ["Hf", 0.291, 0.9383, 0.997], ["O", 0.4248, 0.9398, 0.267], ["O", 0.1436, 0.9355, 0.1737], ["N", 0.937, 0.2049, 0.4974], ["O", 0.2602, 0.1035, 0.0718], ["Hf", 0.1412, 0.5068, 0.8858], ["O", 0.7829, 0.5029, 0.7511], ["N", 0.5492, 0.6622, 0.3682], ["O", 0.6913, 0.9242, 0.2994], ["O", 0.1228, 0.1811, 0.2732], ["Mg", 0.3889, 0.9809, 0.4505], ["O", 0.1438, 0.8561, 0.9267], ["Hf", 0.443, 0.6959, 0.5362], ["Hf", 0.0233, 0.2982, 0.6289], ["Hf", 0.2849, 0.2519, 0.9695], ["Hf", 0.9377, 0.8581, 0.6169], ["N", 0.3008, 0.7476, 0.4137], ["O", 0.845, 0.0526, 0.1449], ["O", 0.5405, 0.7899, 0.1364], ["N", 0.5402, 0.5524, 0.6221], ["O", 0.583, 0.38, 0.8327], ["Hf", 0.8523, 0.3539, 0.4082], ["Hf", 0.7587, 0.2469, 0.0967], ["O", 0.7745, 0.6357, 0.5352], ["N", 0.7034, 0.9108, 0.0308], ["Mg", 0.6337, 0.5686, 0.1894], ["N", 0.3295, 0.4918, 0.883], ["O", 0.8541, 0.7318, 0.734], ["Mg", 0.632, 0.9765, 0.6275], ["O", 0.612, 0.1527, 0.1655], ["Mg", 0.2835, 0.0813, 0.2578], ["O", 0.6291, 0.1642, 0.6977], ["Hf", 0.9968, 0.2689, 0.9214], ["O", 0.9262, 0.9219, 0.808], ["Hf", 0.5754, 0.9784, 0.1514], ["Hf", 0.4076, 0.7602, 0.2634], ["O", 0.3295, 0.7671, 0.6629], ["O", 0.7927, 0.2344, 0.2878], ["O", 0.7287, 0.4841, 0.3335], ["N", 0.0908, 0.6554, 0.7531], ["Hf", 0.8393, 0.9965, 0.9593], ["Hf", 0.9638, 0.616, 0.3735], ["O", 0.8266, 0.3458, 0.932], ["O", 0.5885, 0.9138, 0.7999], ["O", 0.2778, 0.0055, 0.8166], ["O", 0.6243, 0.6386, 0.8647], ["Hf", 0.3316, 0.6522, 0.9814], ["Mg", 0.4212, 0.4433, 0.7145], ["O", 0.9347, 0.5812, 0.9381], ["O", 0.9635, 0.4495, 0.2813], ["O", 0.4631, 0.5743, 0.0836], ["O", 0.2216, 0.9897, 0.4067], ["O", 0.157, 0.2164, 0.821], ["N", 0.1777, 0.2251, 0.5618], ["O", 0.7271, 0.6573, 0.0629], ["Mg", 0.2751, 0.3794, 0.4792], ["Hf", 0.6694, 0.6566, 0.6866], ["O", 0.3983, 0.3057, 0.6115], ["O", 0.7995, 0.9153, 0.5169], ["Hf", 0.7284, 0.2944, 0.7552], ["Hf", 0.0217, 0.073, 0.1687], ["Hf", 0.9366, 0.5688, 0.6691], ["N", 0.5808, 0.8025, 0.572], ["O", 0.076, 0.699, 0.273], ["O", 0.7266, 0.149, 0.9257], ["O", 0.9519, 0.2533, 0.1099], ["O", 0.2252, 0.4035, 0.3072], ["O", 0.0258, 0.4213, 0.7751], ["Hf", 0.5037, 0.4228, 0.988], ["Mg", 0.1426, 0.8444, 0.3489], ["Hf", 0.0987, 0.3582, 0.2078], ["Mg", 0.11, 0.7749, 0.1139], ["O", 0.406, 0.7954, 0.9059], ["N", 0.9667, 0.4591, 0.5271], ["O", 0.722, 0.3551, 0.5599], ["Mg", 0.494, 0.2624, 0.2478], ["N", 0.4296, 0.0513, 0.6125], ["N", 0.6633, 0.4139, 0.0824], ["O", 0.9413, 0.8259, 0.0438], ["O", 0.5136, 0.3584, 0.3948], ["O", 0.4136, 0.152, 0.3659], ["Hf", 0.5156, 0.1963, 0.5195], ["Hf", 0.9946, 0.7493, 0.8875], ["Hf", 0.6911, 0.7713, 0.4187], ["Mg", 0.4092, 0.8969, 0.7401], ["N", 0.1345, 0.3588, 0.016], ["O", 0.4122, 0.3047, 0.0869], ["O", 0.0077, 0.0832, 0.9687], ["O", 0.0674, 0.9769, 0.6213], ["N", 0.017, 0.7232, 0.5193], ["O", 0.8239, 0.714, 0.3054], ["Hf", 0.5927, 0.7938, 0.9585], ["Hf", 0.3068, 0.1623, 0.6978], ["O", 0.9742, 0.0048, 0.3478], ["O", 0.4662, 0.9962, 0.9997], ["Hf", 0.768, 0.5249, 0.9464], ["Mg", 0.0904, 0.005, 0.81], ["Hf", 0.0905, 0.0974, 0.4694], ["Mg", 0.806, 0.7832, 0.1403], ["O", 0.4051, 0.2133, 0.8452], ["O", 0.2943, 0.7702, 0.1151], ["O", 0.6562, 0.0978, 0.4681], ["O", 0.9063, 0.2255, 0.7562]]}, "run_times": ["r²SCAN and HSE06 on the channel's crystal in our DFT code (8 atoms): 40 s on 16 vCPUs (AMD EPYC).", "melt, quench and vibrations of the glass with PET-MAD, 6 runs (109 atoms): 2,647 to 2,708 s each on 4 vCPUs (AMD EPYC).", "r²SCAN relaxation of the glass in our DFT code, 6 runs (109 atoms): 307 to 962 s each on 16 vCPUs (AMD EPYC, Intel Xeon).", "levels of the glass in our DFT code, once with HSE06 and twice with dielectric-dependent PBE0, 6 runs (109 atoms): 606 to 1,648 s each on 16 vCPUs (AMD EPYC, Intel Xeon).", "melt and quench of the insulator on the channel with PET-MAD, 10 runs (230 atoms): 493 to 1,483 s each on 16 vCPUs (AMD EPYC, Intel Xeon).", "r²SCAN relaxation of the stack in our DFT code, 10 runs (230 atoms): 361 to 1,112 s each on 16 vCPUs (AMD EPYC, Intel Xeon)."]}